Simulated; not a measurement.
{"formula": "Ba3YMnS6", "space_group": "R-3c", "property": "relaxed structure and formation energy", "method": {"name": "r²SCAN+rVV10", "program": "dft", "known_error": "On compounds with a large volume per atom in our tests, it missed measured formation enthalpies by 0.06 eV per atom and volumes by 1.7% on average. Its competing phases and elements may have used any of our builds. Put on one zero, their energies agreed within 0.13 meV per atom in nine of ten, but about one magnetic run in fifty ended in another state."}, "notes": ["The hull is built from a list of measured and predicted phases of these elements, in the same method. Most of those were relaxed by a learned potential and then loosely by DFT, which in a few left the potential's cell as it was.", "In our tests the cohesive energies of 22 transition metals missed by 0.4 eV per atom on average, and a compound carries its elements' errors in proportion.", "The states at the Fermi level are averaged over about 0.1 eV.", "Our list of phases has no other structure of this formula, so none was compared.", "Without a U, r²SCAN+rVV10 can turn an insulating sulfide or selenide with moments into a metal, as r²SCAN did GaV₄S₈ in our tests, though most such metals had no gap in HSE06 either.", "r²SCAN+rVV10 can give a metal moments that are too large, or that the real one lacks, and can choose the wrong order."], "caution": "Some of these results are doubtful; see the notes after them.", "structure": {"cell": {"a": 11.977, "c": 13.544}, "sites": [["Ba", "18e", 0.379, 0, 0.25], ["Y", "6a", 0, 0, 0.25], ["Mn", "6b", 0, 0, 0], ["S", "36f", 0.0275, 0.1787, 0.3873]], "relaxed_in": "r²SCAN+rVV10", "before_relaxation": {"source": "a guess, made by putting other elements into another crystal's structure, and relaxing or resizing it with learned potentials", "space_group": "R-3c", "cell": {"a": 12.055, "c": 13.552}, "sites": [["Ba", "18e", 0.3784, 0, 0.25], ["Y", "6a", 0, 0, 0.25], ["Mn", "6b", 0, 0, 0], ["S", "36f", 0.0257, 0.1776, 0.3871]]}}, "values": {"formation_energy_eV_per_atom": -2.152, "energy_above_hull_meV_per_atom": 0, "cohesive_energy_eV_per_atom": 5.15, "band_gap_eV": 0.0, "states_at_fermi_level_per_eV_per_atom": 0.32, "unenhanced_sommerfeld_coefficient_mJ_per_K2_per_mol_of_atoms": 0.75, "density_g_per_cm3": 4.43, "volume_Å3_per_atom": 25.49, "magnetic_order": "ferromagnetic", "kind_of_order_is_decided_in_this_method": true, "net_moment_μB_per_formula_unit": 4.0, "dimensions_of_bonding": 3, "is_polar": false, "nearest_neighbours_Å": {"Mn–S": 2.51, "Y–S": 2.73, "Ba–S": 3.18}, "neighbours": {"Ba": "8 S (4 at 3.18, 2 at 3.24 and 2 at 3.31 Å)", "Y": "6 S at 2.73 Å [distorted YS₆ trigonal prism]", "Mn": "6 S at 2.51 Å [MnS₆ octahedron, angles 87 to 93°]", "S": "1 Mn at 2.51 Å, 1 Y at 2.73 Å and 4 Ba (2 at 3.18, 1 at 3.24 and 1 at 3.31 Å)"}, "shortest_distances_of_other_pairs_Å": {"Y–Mn": 3.39, "Ba–Mn": 3.91}, "lowest_mixture_of_other_formulas": [{"formula": "BaY2S4", "space_group": "Pnma", "share_of_atoms": 0.318, "formation_energy_eV_per_atom": -2.511, "structure_is_from": "the Materials Project"}, {"formula": "Ba2MnS3", "space_group": "Pnma", "share_of_atoms": 0.273, "formation_energy_eV_per_atom": -2.046, "structure_is_from": "the Materials Project"}, {"formula": "BaMnS3", "space_group": "Pnma", "share_of_atoms": 0.227, "formation_energy_eV_per_atom": -1.518, "structure_is_from": "OQMD"}, {"formula": "BaS", "space_group": "Fm-3m", "share_of_atoms": 0.182, "formation_energy_eV_per_atom": -2.448, "structure_is_from": "the Materials Project"}], "energy_above_that_mixture_meV_per_atom": -5}, "notes_on_the_results": {"notes": ["A learned potential took the relaxation's first steps, and DFT finished it. Its relaxation looked for no distortion of lower symmetry, except any that an order of spins or orbitals brings. A separate calculation of its harmonic phonons, in the same method, gave an imaginary mode. That may mean that the crystal would distort at 0 K, but in a metal or a magnet it can also be only an error of that calculation. These values are for the structure as given.", "Through its 8 S, Ba shares faces with 4 Ba and 2 Mn, edges with 4 Ba and 3 Y, and corners with 4 Ba, 2 Y and 2 Mn. Through its 6 S, Y shares faces with 2 Mn, edges with 9 Ba, and corners with 6 Ba. Through its 6 S, Mn shares faces with 6 Ba and 2 Y, and corners with 6 Ba.", "The formation energy is relative to bcc Ba, hcp Y (ferromagnetic in r²SCAN+rVV10, unlike the real metal; the moments lower that metal by about 40 meV per Y atom), antiferromagnetic δ-Mn (lower in r²SCAN+rVV10 than its usual form) and orthorhombic S₈.", "The relaxed crystal is itself among the listed phases, one built by analogy with a form of Ba₃MnUS₆.", "The Mn ions lie on a symmetry axis and, by a rough count from the net moment, may have their d level partly filled. Uniform strains that split it led to no clearly lower state, but no run started from a Jahn–Teller distortion that alternates from ion to ion. So r²SCAN+rVV10 could have missed a gap that needs such a distortion, or an order of the orbitals or charges.", "Its Fermi level lies about 0.3 eV above a gap of about 0.7 eV, with 2 electrons between them for every 22 atoms, and about 0.3 eV below a gap of about 0.9 eV, with 2 holes between them for every 22 atoms."]}, "run_times": {"relaxation_and_ground_state": ["The learned potential PET-OMat, first guess at the structure, which DFT may not use (22 atoms): 11 s on 4 vCPUs (AMD EPYC).", "r²SCAN+rVV10 single point, 14 runs (spin-polarised): from 8 s (22 atoms, 3×3×3 k-mesh, light settings) to 96 s (88 atoms, 20 k-points, light settings) on 16 vCPUs (AMD EPYC), summing to 6.7 min.", "r²SCAN+rVV10 relaxation (22 atoms, 108 k-points, spin-polarised, 5 steps): 57 s on 16 vCPUs (Intel Xeon).", "r²SCAN+rVV10 single point with band energies, 2 runs (22 atoms, 196 k-points, spin-polarised): 40 s (bands at 20 k-points) and 42 s (bands at 69 k-points) on 16 vCPUs (AMD EPYC).", "Together these used 2.4 vCPU-hours."]}}